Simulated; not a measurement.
{"material": "amorphous SiO₂/largely crystalline HfO₂ with an oxide layer of 75% Sr and 25% Pr", "family": "dipole layers between amorphous silica and largely crystalline hafnia", "design": {"dopant": "Sr", "codopant": "Pr", "share": 25}, "added_cations_1e14_per_cm2": {"Pr": 1.81, "Sr": 5.44}, "method": "Learned potentials made this structure. NEP89 quenched the two films, and PET-MAD relaxed them, and then, with every mass set to 25 u, melted the middle of the stack at 5000 K, held it at 3200 K for 4.5 ps, cooled it to 1400 K in 9 ps and then to 100 K, and relaxed it. r²SCAN in our DFT code at 500 eV (PAW, Γ point, dipole correction) then relaxed it for up to 12 steps, towards 0.12 eV/Å. Atoms tagged 0 stayed where the potentials put them, and those tagged 2 moved as one body. The undoped stacks' and crystalline oxides' values were calculated beforehand in our DFT code, with the same PAW files. A threshold shift is the vacuum step of a blank, which is the same stack with a layer of HfO₂, less this stack's. The learned potential is poor for open 4f shells, so it melted La in place of Pr, and only the DFT relaxation tells the two apart. There Pr is trivalent, with its 4f electrons held in the core, so their levels are left out of the gap.", "check_against_measurements": "This method missed its check: for six elements, differences between mean shifts were 0.32 V off, where 0.25 was allowed and predicting no change gives 0.44. That supports a large change's direction, and not its size. The other quantities are unchecked. No measured shift was compared for Pr. Measured with Sr alone, in other stacks: the most negative of five caps of unknown dose (Kirsch et al., Applied Physics Letters, 2008), whose shifts were 0.25 to 0.6 V in size (Sivasubramani et al., VLSI Symposium 2007).", "limits": "There is no silicon channel, gate metal or fixed charge, and the layer was put at the interface by hand. The potentials have no explicit long-range electrostatics. PET-MAD's energies favour large dipoles more than r²SCAN's do, so it probably exaggerates differences between layers. The slab's free faces can set its gap. The melt's height is fixed by an assumed volume for each oxide, which the added thickness mostly repeats.", "note": "This is one small glass. Its step scatters from glass to glass by 0.6 to 1.2 V, depending on the layer, so only the mean of many is a prediction. A state's shares are as our DFT code divides it among the atoms, and another division would give other shares.", "caution": "Some of these results are doubtful; see the notes after them.", "zero_of_the_shifts": "The blank only adds HfO₂ to HfO₂, which should shift nothing, yet its vacuum step lies 0.26 ± 0.05 V from that of the stack with no layer, for an unknown cause. So the zero of these shifts is unsure by about that much, and those from the blank were mostly more negative than the measured ones.", "threshold_shift_of_all_cells_V": {"mean": -0.888, "standard_error": 0.077, "cells": 127, "mean_from_the_stack_with_no_layer": -0.621}, "r2SCAN": {"vacuum_step_hafnia_less_silica_eV": -1.72, "slab_gap_eV": 3.39, "highest_filled_state_shares": {"O": 0.93, "Si": 0.02, "Hf": 0.0, "Pr": 0.05, "Sr": 0.01}, "lowest_empty_state_shares": {"O": 0.52, "Si": 0.01, "Hf": 0.21, "Pr": 0.11, "Sr": 0.15}, "threshold_shift_V": -0.666, "largest_force_left_eV_per_angstrom": 0.261, "dopants": {"Pr": {"effective_coordination_number": 5.07, "oxygen_bond_angstrom": 2.38, "share_of_its_oxygens_on_Si": 0.55, "share_of_its_oxygens_on_Hf": 0.55}, "Sr": {"effective_coordination_number": 5.18, "oxygen_bond_angstrom": 2.53, "share_of_its_oxygens_on_Si": 0.54, "share_of_its_oxygens_on_Hf": 0.5}}, "Si_O_Si_bridges": 41, "oxygens_on_one_Si": 14, "O_O_bonds": 0}, "structure_from_the_learned_potentials": {"cell_angstrom": [10.5, 10.5, 29.0], "elements": "O Si Si Si O O O Si O O O Si Si O Si O Si Si Si O Si O O Si O O O Si Si O O O O O Si O O Si O O Si O O O O Si O O Si O O O O Si O Si O O O Si Si O O Si O O O O O O O O Hf O O Hf O O O O Hf O O Hf Hf O Hf O O O Hf O Hf O O O O O Hf O Hf O O O Hf O O Hf O O Hf Hf O O Hf O O O O Hf Hf O O O O Hf O Hf O O Hf O O O Hf O O O Hf O Hf O O Hf Pr O O O O O O Sr Pr Sr Sr O Sr Sr O Sr O", "tags": "11100011111001000110111001011001110001011000001100101011000001110010000121212211121221122211111221212111221211112122221122111122221211222222112111111111111111111", "positions_angstrom": [[3.956, 2.966, 12.209], [3.547, 4.308, 11.323], [6.364, 7.419, 9.069], [1.159, 3.825, 5.876], [6.919, 7.622, 5.892], [6.469, 1.469, 6.113], [10.038, 4.048, 9.783], [9.394, 2.644, 10.503], [10.243, 7.975, 11.528], [7.692, 10.331, 10.968], [1.238, 10.072, 10.654], [8.874, 3.632, 6.201], [10.361, 4.846, 8.376], [3.991, 9.965, 11.233], [3.841, 4.795, 5.68], [1.033, 4.197, 7.462], [7.846, 0.888, 6.79], [7.23, 0.89, 9.884], [4.693, 9.956, 9.789], [4.77, 3.497, 5.281], [6.244, 5.962, 11.738], [9.621, 2.929, 12.068], [2.129, 8.7, 12.685], [8.081, 8.376, 6.775], [1.217, 0.791, 8.113], [4.739, 5.383, 11.667], [1.856, 8.238, 7.293], [3.34, 9.774, 12.667], [0.442, 0.037, 9.318], [8.982, 2.022, 6.495], [10.392, 9.069, 8.745], [7.474, 5.074, 16.641], [5.456, 8.54, 9.763], [7.332, 5.024, 12.397], [2.26, 1.358, 7.01], [3.602, 4.779, 7.279], [3.718, 9.927, 8.503], [8.475, 3.764, 16.69], [2.317, 4.683, 5.087], [7.76, 2.414, 10.32], [3.498, 2.102, 13.524], [7.567, 8.204, 8.335], [1.594, 2.268, 5.861], [10.159, 4.002, 5.25], [4.715, 6.122, 5.358], [6.066, 3.047, 6.164], [2.142, 4.865, 11.834], [5.597, 0.799, 9.735], [0.318, 7.854, 7.769], [0.245, 6.421, 8.542], [10.024, 1.287, 9.865], [8.157, 9.908, 6.234], [10.385, 10.115, 12.98], [4.162, 3.597, 8.221], [9.766, 5.282, 19.749], [5.368, 7.804, 14.027], [7.372, 3.883, 5.639], [3.384, 2.216, 7.822], [7.768, 0.681, 8.376], [3.17, 9.232, 7.127], [5.41, 7.195, 6.368], [3.832, 3.933, 9.755], [6.83, 6.435, 10.265], [0.702, 9.173, 11.938], [5.585, 6.609, 7.883], [2.811, 0.039, 6.233], [4.905, 1.583, 14.125], [9.612, 7.793, 6.648], [8.996, 4.578, 7.524], [4.389, 8.449, 6.436], [5.712, 3.369, 7.736], [4.494, 9.278, 13.774], [4.326, 0.075, 23.484], [2.704, 0.69, 13.15], [5.799, 0.076, 22.099], [3.096, 0.093, 19.804], [3.034, 8.833, 23.856], [8.319, 7.074, 21.905], [7.79, 3.078, 18.066], [4.392, 8.951, 19.76], [0.581, 8.835, 18.745], [8.322, 3.575, 21.906], [4.721, 7.0, 18.104], [4.326, 3.576, 23.487], [6.911, 5.328, 22.391], [7.169, 8.747, 20.271], [0.85, 5.466, 18.073], [5.794, 7.077, 22.097], [0.227, 1.825, 23.907], [0.227, 8.827, 23.91], [6.106, 1.886, 18.35], [9.937, 7.246, 18.098], [8.732, 3.528, 19.883], [9.725, 1.85, 19.849], [2.004, 5.373, 20.2], [3.073, 0.077, 21.898], [5.474, 8.824, 23.912], [9.693, 8.791, 20.206], [9.578, 3.575, 23.487], [1.889, 8.846, 20.334], [1.66, 5.33, 22.385], [2.032, 1.858, 20.217], [2.145, 3.857, 18.136], [9.832, 10.287, 18.14], [1.664, 1.828, 22.384], [0.542, 7.079, 22.094], [4.385, 1.551, 19.352], [6.914, 1.826, 22.392], [6.154, 1.612, 16.43], [9.937, 4.035, 17.415], [5.902, 0.144, 15.198], [8.62, 7.056, 19.783], [5.798, 3.577, 22.1], [7.213, 5.3, 20.099], [1.663, 8.828, 22.382], [0.548, 0.077, 22.093], [0.225, 5.327, 23.91], [5.472, 5.327, 23.913], [7.277, 7.229, 18.198], [3.348, 3.611, 19.681], [9.576, 7.076, 23.487], [8.324, 0.07, 21.906], [5.056, 3.698, 18.241], [2.08, 10.183, 18.094], [4.525, 5.356, 20.004], [8.585, 0.084, 19.775], [3.071, 3.578, 21.903], [9.581, 0.074, 23.486], [8.285, 5.328, 23.86], [8.287, 1.828, 23.862], [5.951, 8.789, 18.505], [3.031, 5.332, 23.856], [7.055, 0.022, 18.439], [7.166, 1.92, 20.254], [6.912, 8.826, 22.39], [3.067, 7.086, 21.901], [0.546, 3.578, 22.094], [3.035, 1.829, 23.855], [4.323, 7.078, 23.485], [5.475, 1.826, 23.913], [3.343, 7.02, 19.834], [2.011, 7.252, 18.341], [8.285, 8.826, 23.863], [5.973, 5.449, 18.478], [8.667, 7.02, 15.943], [5.11, 9.538, 16.819], [6.622, 8.383, 14.882], [8.729, 3.019, 15.301], [9.179, 7.041, 13.928], [7.52, 0.366, 14.119], [2.409, 2.882, 14.41], [0.152, 1.784, 13.848], [8.25, 9.031, 12.774], [9.835, 5.653, 11.962], [2.44, 5.3, 14.286], [4.321, 6.815, 14.692], [7.161, 2.746, 13.28], [0.741, 1.83, 17.978], [1.11, 6.014, 16.181], [3.172, 8.129, 16.432], [6.035, 7.387, 12.59]]}, "structure_after_r2SCAN": {"cell_angstrom": [10.5, 10.5, 29.0], "elements": "O Si Si Si O O O Si O O O Si Si O Si O Si Si Si O Si O O Si O O O Si Si O O O O O Si O O Si O O Si O O O O Si O O Si O O O O Si O Si O O O Si Si O O Si O O O O O O O O Hf O O Hf O O O O Hf O O Hf Hf O Hf O O O Hf O Hf O O O O O Hf O Hf O O O Hf O O Hf O O Hf Hf O O Hf O O O O Hf Hf O O O O Hf O Hf O O Hf O O O Hf O O O Hf O Hf O O Hf Pr O O O O O O Sr Pr Sr Sr O Sr Sr O Sr O", "tags": "11100011111001000110111001011001110001011000001100101011000001110010000121212211121221122211111221212111221211112122221122111122221211222222112111111111111111111", "positions_angstrom": [[3.85, 2.697, 12.102], [3.799, 4.187, 11.392], [6.362, 7.412, 9.051], [1.159, 3.825, 5.876], [6.919, 7.622, 5.892], [6.469, 1.469, 6.113], [10.127, 3.993, 9.762], [9.508, 2.596, 10.508], [10.572, 7.861, 11.29], [7.69, 10.268, 10.907], [1.45, 10.028, 10.564], [8.874, 3.632, 6.201], [10.361, 4.846, 8.376], [4.135, 10.129, 11.208], [3.841, 4.795, 5.68], [1.033, 4.197, 7.462], [7.846, 0.888, 6.79], [7.269, 0.897, 9.885], [4.761, 9.992, 9.736], [4.77, 3.497, 5.281], [6.591, 5.792, 11.643], [9.887, 2.846, 12.046], [2.489, 8.52, 12.491], [8.081, 8.376, 6.775], [1.217, 0.791, 8.113], [5.209, 4.943, 11.851], [1.856, 8.238, 7.293], [3.637, 9.653, 12.628], [0.515, -0.005, 9.316], [8.982, 2.022, 6.495], [10.392, 9.069, 8.745], [8.454, 5.467, 16.351], [5.467, 8.535, 9.767], [7.852, 5.005, 12.154], [2.26, 1.358, 7.01], [3.602, 4.779, 7.279], [3.718, 9.927, 8.503], [9.386, 4.128, 16.425], [2.317, 4.683, 5.087], [7.873, 2.381, 10.37], [3.788, 1.921, 13.538], [7.567, 8.204, 8.335], [1.594, 2.268, 5.861], [10.159, 4.002, 5.25], [4.715, 6.122, 5.358], [6.066, 3.047, 6.164], [2.547, 4.961, 12.02], [5.646, 0.843, 9.651], [0.318, 7.854, 7.769], [0.245, 6.421, 8.542], [10.089, 1.194, 9.927], [8.157, 9.908, 6.234], [10.761, 9.842, 12.944], [4.162, 3.597, 8.221], [10.659, 5.71, 19.472], [5.872, 7.782, 13.89], [7.372, 3.883, 5.639], [3.384, 2.216, 7.822], [7.768, 0.681, 8.376], [3.17, 9.232, 7.127], [5.41, 7.195, 6.368], [3.922, 3.97, 9.773], [6.836, 6.319, 10.124], [1.046, 9.001, 11.797], [5.585, 6.609, 7.883], [2.811, 0.039, 6.233], [5.337, 1.518, 13.856], [9.612, 7.793, 6.648], [8.996, 4.578, 7.524], [4.389, 8.449, 6.436], [5.712, 3.369, 7.736], [4.859, 9.137, 13.613], [5.258, 0.496, 23.089], [2.994, 0.452, 13.401], [6.73, 0.497, 21.704], [3.998, 0.507, 19.409], [3.965, 9.254, 23.461], [9.25, 7.496, 21.51], [8.589, 3.43, 17.698], [5.293, 9.362, 19.433], [1.455, 9.262, 18.403], [9.254, 3.996, 21.511], [5.605, 7.428, 17.778], [5.258, 3.997, 23.092], [7.842, 5.75, 21.996], [8.07, 9.167, 19.881], [1.638, 5.856, 17.905], [6.725, 7.498, 21.702], [1.159, 2.246, 23.512], [1.158, 9.248, 23.514], [6.961, 2.238, 17.862], [10.824, 7.66, 17.87], [9.641, 3.89, 19.457], [10.661, 2.24, 19.421], [2.89, 5.779, 19.809], [4.005, 0.498, 21.503], [6.406, 9.246, 23.517], [10.582, 9.272, 19.854], [10.51, 3.996, 23.092], [2.798, 9.256, 19.943], [2.592, 5.751, 21.99], [2.955, 2.286, 19.799], [3.048, 4.329, 17.702], [10.726, 10.688, 17.702], [2.595, 2.249, 21.989], [1.474, 7.5, 21.699], [5.286, 1.947, 18.928], [7.845, 2.247, 21.997], [6.945, 1.988, 15.916], [10.763, 4.312, 17.328], [6.598, 0.333, 14.89], [9.484, 7.493, 19.431], [6.73, 3.998, 21.705], [8.104, 5.722, 19.703], [2.594, 9.249, 21.988], [1.479, 0.499, 21.698], [1.157, 5.748, 23.515], [6.403, 5.748, 23.518], [8.162, 7.639, 17.806], [4.25, 4.003, 19.253], [10.508, 7.498, 23.092], [9.256, 0.491, 21.511], [5.935, 4.098, 17.821], [2.984, 10.563, 17.707], [5.408, 5.747, 19.614], [9.485, 0.535, 19.36], [4.003, 3.999, 21.508], [10.513, 0.495, 23.091], [9.216, 5.75, 23.465], [9.219, 2.249, 23.466], [6.835, 9.178, 18.177], [3.963, 5.753, 23.461], [7.95, 0.411, 18.002], [8.086, 2.3, 19.845], [7.844, 9.248, 21.995], [3.998, 7.507, 21.506], [1.478, 4.0, 21.699], [3.966, 2.25, 23.46], [5.255, 7.499, 23.09], [6.407, 2.247, 23.518], [4.238, 7.434, 19.437], [2.863, 7.624, 17.956], [9.216, 9.247, 23.468], [6.852, 5.848, 18.105], [9.666, 7.361, 15.697], [5.856, 9.983, 16.593], [7.115, 8.576, 14.576], [9.64, 3.306, 15.096], [9.501, 7.002, 13.626], [8.274, 0.488, 13.906], [2.87, 2.691, 14.622], [0.379, 1.539, 13.764], [8.62, 8.942, 12.503], [10.402, 5.537, 11.963], [3.08, 5.181, 14.485], [4.963, 6.8, 14.739], [7.713, 2.987, 13.38], [1.726, 2.22, 17.407], [1.498, 6.339, 15.924], [3.952, 8.594, 16.107], [6.409, 7.235, 12.464]]}, "notes_on_the_results": {"known_limit": "Where our DFT code holds a lanthanide's 4f shell in the core, it uses pslibrary's PAW files with an added f projector. That projector was set by agreement with VASP, so a repeat in VASP isn't wholly independent. "}, "run_times": ["melt and quench of 2 cells with the learned potential PET-MAD, 64 runs (161 atoms): 2,069 to 5,123 s each on 4 vCPUs (AMD EPYC, Intel Xeon).", "r²SCAN relaxation in our DFT code, 127 runs (161 atoms): 134 to 1,292 s each on 16 vCPUs (AMD EPYC, Intel Xeon).", "HSE06 single point in our DFT code, 4 runs (161 atoms): 418 to 782 s each on 16 vCPUs (AMD EPYC, Intel Xeon)."]}